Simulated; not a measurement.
{"formula": "Sr2TaIr4Ge3", "space_group": "P-4m2", "property": "plasma frequency and Fermi velocity", "method": {"name": "r²SCAN", "program": "The DFT code and BoltzTraP2 26.3.1", "known_error": "In our tests on 28 metals, its plasma frequencies missed the measured ones by 13% in the median and were mostly too high, most of all in the magnets Fe and FeSn, at 1.7 and 2.6 times the measured."}, "notes": ["BoltzTraP2 interpolated the bands from 115 irreducible k-points. The sums over the Fermi surface are at 300 K, without spin–orbit coupling. The plasma frequency is Drude's, unscreened. All electrons are taken to have one mean free path λ, which isn't calculated. Correlations that make electrons heavier are left out."], "structure": {"cell": {"a": 4.221, "c": 10.798}, "sites": [["Sr", "2g", 0, 0.5, 0.2609], ["Ta", "1a", 0, 0, 0], ["Ir", "1c", 0.5, 0.5, 0.5], ["Ir", "1d", 0, 0, 0.5], ["Ir", "2g", 0, 0.5, 0.866], ["Ge", "1b", 0.5, 0.5, 0], ["Ge", "2g", 0, 0.5, 0.6227]], "relaxed_in": "r²SCAN", "starting_structure": "a calculated one from the Alexandria database"}, "values": {"plasma_frequency_eV": 2.6, "rms_fermi_velocity_1e5_m_per_s": 3.05, "resistivity_times_mean_free_path_1e-16_ohm_m2": 24.9, "lowest_plasma_frequency_eV": 1.08, "highest_plasma_frequency_eV": 3.09, "resistivity_times_mean_free_path_along_best_axis_1e-16_ohm_m2": 17.7, "resistivity_times_mean_free_path_along_worst_axis_1e-16_ohm_m2": 140}, "ground_state": {"method": "r²SCAN", "program": "dft", "energy_above_hull_meV_per_atom": 80, "magnetic_order": "none"}, "notes_on_the_results": {"notes": ["The plasma frequency is 3.09 eV in the ab plane and 1.08 along c, with a root mean square of 2.60. On their own k-mesh, these sums have 0.53 states per eV and atom at the Fermi level.", "The resistivity times λ is 17.7 × 10⁻¹⁶ Ω m² in the ab plane and 140 along c, with a harmonic mean of 24.9."]}, "run_times": {"this_property": ["r²SCAN single point with band energies (10 atoms, 256 k-points, bands at 50 k-points): 32 s on 4 vCPUs (Intel Xeon).", "r²SCAN single point with band energies, 2 runs (10 atoms, 256 k-points): 13 s (bands at 115 k-points) and 59 s (bands at 320 k-points) on 16 vCPUs.", "BoltzTraP2, band interpolation and Boltzmann transport, 2 runs (10 atoms, 7 bands): 3 s (50 irreducible k-points) and 3 s (115 irreducible k-points) on 4 vCPUs (Intel Xeon).", "Together these used 22 vCPU-minutes."]}}